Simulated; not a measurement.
{"formula": "Si", "space_group": "Fd-3m", "property": "point defect", "of": {"defect": "interstitial Mn"}, "method": {"name": "DD-RSH-CAM supercell at one k-point, with the atoms relaxed from where r²SCAN left them after a search in PBEsol, and corrected for its size, with r²SCAN's changes of energy in a larger supercell of 128 atoms", "program": "VASP 6.6.1, with our DFT code for the band gap and the permittivities, our DFT code for the step to the valence-band top, and pydefect 0.10.1 for the correction", "known_error": "Only four levels of V to Ni in semiconductors were checked, which were 0.5 eV from measured ones on average and up to 1.2; those tests had no larger supercell and no relaxation in the hybrid. This method failed a later check on impurities in Si. It missed 2 of 9 measured levels, and we allowed at most a fifth. With each missed one put at a band edge, it was off by 11% of the gap on average, and a guess of mid-gap by 25%. That leaves out 24 more, which it hadn't settled or hadn't been run for. Any check of this hybrid's levels against measurement, here or in the notes, used r²SCAN's step from the supercell's highest filled level to the valence-band top. None was repeated with the hybrid's own step, which is used here. That step is calculated in our DFT code, and is taken to be the same in VASP."}, "notes": ["Where Mn has a partly filled d or f shell, its levels are less sure, since its starting structures and spins come from semilocal functionals, and a hybrid too can misplace such a shell.", "Only its likeliest places were calculated, so a lower one may have been missed. Only the nearest neighbours are listed, so longer bonds may be left out."], "caution": "Some of these results are doubtful; see the notes after them.", "values": {"host_band_gap_eV": 1.08, "stable_charges": [2, 1, 0], "further_charges_may_be_stable": true, "transition_levels": [{"charges": "+2/+1", "above_valence_band_eV": null, "below_conduction_band_eV": null}, {"charges": "+1/0", "above_valence_band_eV": null, "below_conduction_band_eV": null}]}, "structure": {"origin_choice": 2, "cell": {"a": 5.444}, "sites": [["Si", "8a", 0.125, 0.125, 0.125]], "relaxed_in": "r²SCAN", "starting_structure": "a measured one from the Crystallography Open Database"}, "ground_state": {"method": "r²SCAN", "program": "our DFT code", "energy_above_hull_meV_per_atom": 0, "magnetic_order": "none"}, "notes_on_the_results": {"notes": ["Charges from +3 to −1 were calculated, in a supercell of 54 atoms whose images lie 11.5 Å apart. There, at one mean-value k-point, away from Γ, VASP relaxed 18 defect structures with PBEsol, and then, with r²SCAN, the best at each charge that the defect held. A relaxation stops, often at its first step in the second functional, once it is predicted to gain under 4 meV more in the first or 8 meV in the second, and that gain is counted. One that runs out of steps may have up to 50 meV left. The size correction (after Kumagai and Oba) uses a static permittivity of 11.7.", "VASP then relaxed the perfect cell and six of the defect's structures in DD-RSH-CAM, on the same lattice. The perfect cell's atoms hardly moved. The valence-band top is the perfect cell's highest level, moved by DD-RSH-CAM's own step from its k-point to the true top, and the gap of 1.1 eV is DD-RSH-CAM's by our DFT code. The step from the perfect cell's highest filled level to the valence-band top is 0.21 eV, by two DD-RSH-CAM runs in our DFT code on r²SCAN's structures: the perfect supercell at its one k-point, and the crystal's own cell on a k-mesh. Having only one k-point shifts that level, usually downwards through the exact exchange, and counting the step from it cancels that error. DD-RSH-CAM's share of exact exchange falls from 100% at short range to 8% at long range, which is the inverse of the crystal's electronic permittivity, and is half way between at 0.4 Å.", "A carrier is widely spread in the hybrid. In so small a cell its exchange with itself and the size correction then make its level too deep, so that isn't settled.", "With r²SCAN, VASP also relaxed the states that are stable or nearly so in a larger supercell, of 128 atoms whose images lie 15.4 Å apart, and corrected them likewise. That changed their energies by −0.07 eV at +2, 0.00 eV at +1, +0.02 eV at 0 and −0.06 eV at −1. DD-RSH-CAM wasn't run in that cell, and its energies at those charges are given the same changes.", "As the Fermi level rises through the gap, the defect's charge goes from +2 to +1, then 0. (+2/+1) isn't settled, and came out 0.73 eV above the valence-band top and 0.35 eV below the conduction-band bottom. (+1/0) isn't settled: at a charge of 0, a further electron may well be held like the one before it, but this method can't show by how much. It isn't known whether the defect can turn negative.", "Counting from the valence-band top, the study from r²SCAN's energies, in HSE06's gap of 1.1 eV, has (+2/+1) at 0.26 eV; (+1/0) at 0.75 eV. That puts (+2/+1) 0.88 eV and (+1/0) 0.39 eV below HSE06's conduction-band bottom.", "At a charge of +2, with five unpaired electrons and 96% of the atoms' spin on one Mn, it has 10 Si at 2.48 to 2.79 Å. At a charge of +1, with four unpaired electrons and 97% of the atoms' spin on one Mn, it has 10 Si at 2.48 to 2.79 Å.", "The defect's own relaxation in DD-RSH-CAM gained 0.20 eV at +3, 0.06 eV at +2, 0.15 eV at +1, 0.15 eV at 0 and 0.20 eV at −1. At a charge of +1 a carrier has a wide orbital, which in so small a cell gains up to 0.16 eV too much by exchange with itself, so it may be bound that much less.", "The following capture's numbers are only for information, and aren't settled, since its level isn't. At a charge of +1 the defect can capture a hole from the valence-band top, which frees 0.73 eV. The atoms then move, by 0.6 amu^½ Å in mass-weighted distance, and give 0.07 eV to phonons, so the emission peaks at 0.66 eV. Of that relaxation, 0.03 eV is the correction for the cell's size, mostly for the ions' polarisation beyond it. The motion and its forces are only those within the cell. They relax too little within the cell for the phonons' energy to be told from noise, but by a classical estimate the band is 0.14 eV wide at half its height at 300 K. As it came, that energy is 49 meV, for a Huang–Rhys factor of 1.4, which is only for information. The two states' parabolas cross 1.6 eV up, which is the classical barrier to capture without light. Any error in DD-RSH-CAM's gap passes into these energies.", "These further numbers aren't settled. By DD-RSH-CAM's own states, at +3, +2, +1, 0 and −1, (+1/0) lies 0.04 eV inside the conduction band. The energy of so spread an electron depends on the cell. At its one k-point, the perfect crystal's lowest empty level lies 0.47 eV above the conduction-band bottom, and the electron gains up to 0.16 eV by exchange with itself.", "The functionals r²SCAN, HSE06 and DD-RSH-CAM agree that this defect can turn positive (a donor level), and that it is stable at a charge of +2, +1 and 0. A level counts here however deep it is, and needn't dope the crystal. Further charges may be stable in DD-RSH-CAM. Of the levels that can be compared, (+1/0) differs most: r²SCAN and HSE06 put it 65% and 83% of the way up their gaps, and differ by 18% of the gap. Levels that aren't settled in DD-RSH-CAM are left out of this comparison, and the functionals may differ more on those. These results aren't independent: each hybrid starts from r²SCAN's structures and spins and tries no other charge, and r²SCAN takes HSE06's band edges.", "The remaining notes are on the crystal's structure and ground state.", "At its size, the gap in r²SCAN is typically 20 to 40% too narrow, by our tests, and can be under half the real one."]}, "run_times": {"this_property": ["Our DFT code, r²SCAN DFPT permittivity and Born charges with their ground state (2 atoms, 7×7×7 k-mesh, 12×12×12 k-mesh for the density and further k-points of its own for the field's response): 10 s on 4 vCPUs (Intel Xeon).", "Our DFT code, RPA@r²SCAN dielectric matrix at one q-point with its ground state (2 atoms, 2×2×2 k-mesh, 362 empty bands, 150 eV screening cutoff): 2 s on 4 vCPUs (Intel Xeon).", "Our DFT code, DD-RSH-CAM single point (2 atoms, 7×7×7 k-mesh): 3 s on 16 vCPUs (Intel Xeon).", "Our DFT code, DD-RSH-CAM's screened stand-in single point with band energies (2 atoms, 7×7×7 k-mesh, bands at 3 k-points): 5 s on 16 vCPUs (Intel Xeon).", "Our DFT code, r²SCAN single point (2 atoms, 6×6×6 k-mesh): 5 s on 4 vCPUs (Intel Xeon).", "Our DFT code, HSE06 single point with band energies (2 atoms, 7×7×7 k-mesh, bands at 3 k-points): 4 s on 16 vCPUs (Intel Xeon).", "Our DFT code, r²SCAN single point with band energies (2 atoms, 432 k-points, bands at 4 k-points): 5 s on 4 vCPUs (Intel Xeon).", "Our DFT code, r²SCAN DFPT Γ-point phonons, permittivity and Born charges with their ground state (2 atoms, 7×7×7 k-mesh, 12×12×12 k-mesh for the density and further k-points of its own for the field's response): 14 s on 4 vCPUs (Intel Xeon).", "pydefect, finite-size charge corrections, 30 runs: 1 to 3 s each on 4 vCPUs (AMD EPYC), summing to 63 s.", "Our DFT code, DD-RSH-CAM single point of the perfect supercell for the step to the valence-band top (54 atoms, 1 k-point): 23 s on 16 vCPUs (Intel Xeon).", "Our DFT code, DD-RSH-CAM single point with band edges for the step to the valence-band top (2 atoms, 576 k-points): 33 s on 16 vCPUs (Intel Xeon).", "Its runs, timed or not, include those on the perfect crystal, and the semilocal search for the defect's structures."]}}